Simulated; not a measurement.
{"formula": "TiW", "space_group": "P4/nmm", "property": "Bader charges", "method": {"name": "r²SCAN, with Bader's analysis of the density", "program": "our DFT code", "known_error": "In our tests on over 100 crystals, our DFT code's and VASP's mean charges of an element differed by 0.01 e in the median, and by about 0.3 e at most, in perchlorates, where our DFT code's match a calculation with all the electrons."}, "notes": ["A Bader charge is not an oxidation state: in a salt it's usually smaller, and in an alloy it also counts how the atoms share the space.", "Our own script averages the atoms' charges, and gives any maximum of the density on a bond between two like atoms of a non-metal or metalloid to those atoms.", "Electrons between the atoms, as in an electride, count as an atom's unless the density has a maximum there.", "The values leave out spin–orbit coupling.", "The remaining notes are on the crystal's structure and ground state.", "r²SCAN can give a metal moments that are too large, or that the real one lacks, and can choose the wrong order."], "values": {"mean_charges_e": {"Ti": 0.9, "W": -0.9}, "mean_basin_volumes_Å3": {"Ti": 12.4, "W": 20.5}}, "structure": {"origin_choice": 2, "cell": {"a": 3.165, "c": 6.556}, "sites": [["Ti", "2c", 0.25, 0.25, 0.1406], ["W", "2c", 0.25, 0.25, 0.6156]], "relaxed_in": "r²SCAN", "starting_structure": "a calculated one from the Open Quantum Materials Database"}, "ground_state": {"method": "r²SCAN", "program": "our DFT code", "energy_above_hull_meV_per_atom": 60, "magnetic_order": "ferromagnetic"}, "notes_on_the_results": {"notes": ["The remaining notes are on the crystal's structure and ground state.", "Another structure of this formula, one from OQMD in space group Cmmm, lies 15 meV per atom below the crystal."]}, "run_times": {"this_property": ["Our DFT code, r²SCAN single point with Bader charges (4 atoms, 3,468 k-points, spin-polarised): 78 s on 4 vCPUs (AMD EPYC)."]}}